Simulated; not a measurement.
{"formula": "BiCu3O2(SeO3)2Cl", "space_group": "Pmmn", "property": "the electronic permittivity and Born charges in a chosen functional, on the same structure", "method": {"name": "the electrons' response, starting from the crystal as relaxed in r²SCAN+rVV10", "program": "our DFT code", "settings": {"functional": "hse06"}, "run_in": "HSE06", "as_run": ["Our DFT code calculated the response to a field by perturbation theory in HSE06, on the structure from r²SCAN+rVV10, in its magnetic order."], "by_quantity": ["birefringence: HSE06, on the structure from r²SCAN+rVV10, of the electrons alone, at long wavelengths; in size", "electronic permittivity: HSE06, on the structure from r²SCAN+rVV10", "refractive index: HSE06, on the structure from r²SCAN+rVV10, of the electrons alone, at long wavelengths"], "in_general": "Perturbation theory in the chosen functional, with no U, gives the electrons' response to a uniform field, with local fields and exchange and correlation. The structure and magnetic order stay the ground state's, so a difference between functionals is the electrons' alone. Against about 20 crystals' measurements, the mean permittivity in PBEsol was typically 10% high, in r²SCAN 4% high and in HSE06 2% off, more at narrow gaps. Our DFT code, or in a repeat VASP, gives the permittivity and the Born charges, and our own scripts impose the crystal's symmetry and the charges' sum rule, and take square roots for the indices."}, "structure": {"origin_choice": 2, "cell": {"a": 6.296, "b": 9.625, "c": 7.19}, "sites": [["Bi", "2a", 0.25, 0.25, 0.2478], ["Cu", "2a", 0.25, 0.25, 0.7928], ["Cu", "4c", 0, 0, 0], ["Se", "4e", 0.25, 0.5565, 0.6053], ["Cl", "2b", 0.25, 0.75, 0.1437], ["O", "4e", 0.25, 0.1134, 0.9901], ["O", "4e", 0.25, 0.1184, 0.5863], ["O", "8g", 0.0391, 0.5823, 0.7521]], "relaxed_in": "r²SCAN+rVV10", "starting_structure": "a measured one from the Crystallography Open Database"}, "values": {"electronic_permittivity_in_HSE06": 3.97, "refractive_index_in_HSE06": 1.993, "birefringence_in_HSE06": 0.09}, "notes_on_the_results": {"notes": ["Our DFT code calculated the response to a field by perturbation theory in HSE06, on the structure from r²SCAN+rVV10, in its magnetic order.", "Electronic permittivity ε∞, with the ions held: 4.09 along a, 4.08 along b and 3.74 along c, with a mean of 3.97. Well below the gap and above the vibrations, the mean gives a refractive index of 1.993, and the birefringence is 0.090. Light that passes straight through the layers has indices of 2.021 and 2.023, which differ by 0.003.", "Born charges in e, as means over directions, with their range over an element's sites: Bi +4.96, Cu +1.95, Se +2.85, Cl −1.42, O −1.92 to −1.81."]}, "run_times": {"this_calculation": ["Our DFT code, HSE06 single point (30 atoms, 24 k-points, spin-polarised): 71 s on 16 vCPUs (AMD EPYC).", "Our DFT code, HSE06 DFPT permittivity and Born charges with their ground state (30 atoms, 24 k-points, spin-polarised): 53 min on 32 vCPUs (AMD EPYC).", "Together these used 29 vCPU-hours."]}}